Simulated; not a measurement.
{"formula": "NaCdPSe4", "space_group": "I-4", "property": "effective masses", "method": {"name": "r²SCAN+rVV10 without spin–orbit coupling or phonons, as the bare bands' conductivity masses, averaged over each edge's carriers at 300 K", "program": "The DFT code and BoltzTraP2 26.3.1", "known_error": "In our tests against HSE06 with spin–orbit coupling, r²SCAN's mean masses were 8% off for the electrons of 12 semiconductors and 13% off for the holes of nine, which were mostly too light."}, "notes": ["A carrier's mass is the harmonic mean over directions.", "The distance to the next band is the least at one k-point, among the states within 0.1 eV of the edge.", "Coordinates of k are in the reciprocal axes of the conventional cell.", "The remaining notes are on the crystal's structure and ground state.", "The gap in r²SCAN+rVV10 is typically 20 to 30% too narrow, by our tests."], "values": {"electron_mass_mₑ": 1.7, "electron_masses_by_direction_mₑ": {"in the ab plane": 2.0, "along c": 1.2}, "electron_density_of_states_mass_mₑ": 1.7, "effective_density_of_conduction_states_at_300_K_per_cm3": 5.6e+19, "conduction_bottom_at": "zone-boundary point k = (0, 0, 1)", "distance_to_the_next_conduction_band_eV": 1.1, "hole_mass_mₑ": 2.0, "hole_masses_by_direction_mₑ": {"in the ab plane": 1.5, "along c": 4.3}, "hole_density_of_states_mass_mₑ": 3.5, "effective_density_of_valence_states_at_300_K_per_cm3": 1.6e+20, "valence_top_at": "zone-boundary point k = (0.5, 0.5, 0)", "distance_to_the_next_valence_band_eV": 0.23}, "structure": {"cell": {"a": 6.683, "c": 9.314}, "sites": [["Na", "2a", 0, 0, 0], ["Cd", "2b", 0, 0, 0.5], ["P", "2c", 0, 0.5, 0.25], ["Se", "8g", 0.1968, 0.2817, 0.3598]], "relaxed_in": "r²SCAN+rVV10", "starting_structure": "a calculated one from the Alexandria database"}, "ground_state": {"method": "r²SCAN+rVV10", "program": "dft", "energy_above_hull_meV_per_atom": 81, "magnetic_order": "none"}, "run_times": {"this_property": ["r²SCAN+rVV10 single point with band energies (7 atoms, 4×4×4 k-mesh, bands at 46 k-points): 19 s on 4 vCPUs (Intel Xeon).", "r²SCAN+rVV10 single point with band energies, 4 runs (7 atoms, 4×4×4 k-mesh): from 16 s (bands at 263 k-points) to 27 s (bands at 288 k-points) on 16 vCPUs (Intel Xeon), summing to 78 s.", "BoltzTraP2, band interpolation and Boltzmann transport (7 atoms, 4 bands, 557 irreducible k-points): 9 s on 4 vCPUs (Intel Xeon).", "Together these used 23 vCPU-minutes."]}}